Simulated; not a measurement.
{"step": "MoOF2* → MoOF* + F*", "face": "Mo(321)", "about": "Part of a network of reactions for the thermal atomic layer deposition of Mo on itself. The slab was cut from the crystal at rev-vdW-DF2's lattice (a = 3.149 Å), and is 8.2 Å thick, with its lowest 45% of atoms held. It has narrow (110) terraces, between close-packed steps. In rev-vdW-DF2's tests of this slab with Cl, CO and an adatom, a finer k-mesh than the energies' moved an energy of adsorption by up to 0.02 eV (0.9%), a wider cell (where the site was the same) by 0.010 eV (0.5%), and more held layers by 0.007 eV (0.4%), where the percentages are of those energies' mean size.", "method": "Plane-wave PAW DFT in our DFT code. rev-vdW-DF2 made the structures and vibrations, from starts that learned potentials proposed, and r²SCAN+rVV10, optB88-vdW and RPBE are single points on those structures. optB88-vdW is close kin to rev-vdW-DF2, so their agreement shows little, and RPBE has no dispersion, so it binds large fragments too weakly. A star marks what is adsorbed. Each fragment is alone in its cell on a clean face, where a film that grows is crowded and rough. Energies are electronic, with no zero-point energy unless they say so. The slab is Mo66, with its lowest 30 atoms held, in a cell of 1.11 nm² by 22.5 Å, with a dipole correction. Its k-mesh is 2×2 shifted for structures and 3×3 for energies, which are extrapolated from a Gaussian smearing of 0.2 eV. Each energy had a search for lower electronic states. rev-vdW-DF2's also tested for a magnet, and the other methods have spin only where it found one. Wavenumbers are with the slab held still, so by the reduced mass the stretch of a bond to one of its atoms is too low, by up to about half where that atom is much the lighter. Reactants and products are each at their lowest found, and apart, from runs that aren't among those timed here. Atoms count as bonded within 1.22 times the sum of their covalent radii plus 0.1 Å, and hollows of different stacking aren't told apart.", "search": "The learned potential PET-MAD began 18 scans and 40 guesses with the bonds half made, and refined the lowest, which it also tried at 24 other places. Another learned potential climbed from 32 copies of the lowest tops. DFT tried 3 of the lowest paths, and a lower one may exist. Moves between sites and conformers are taken to be faster than the step. One calculator jumped between all these structures, which is the likely cause of any warning on its trajectory's energy.", "known_errors": ["Against 15 barriers of small molecules on Ru, Rh, Ir and NiAl, derived from measurements (three are those of functionals that match molecular beams, one of them RPBE), the mean absolute error was 0.41 eV (46% of the mean size) in rev-vdW-DF2, 0.50 (55%) in r²SCAN+rVV10, 0.35 (39%) in optB88-vdW and 0.16 (18%) in RPBE. On average rev-vdW-DF2 put the 7 from the gas 0.56 eV (77%) too low, the 5 splittings on the surface 0.29 eV (31%) too low and the 3 recombinations 0.28 eV (22%) too high. In rev-vdW-DF2, 29 differences between them of over 0.2 eV (0.87 on average) were 58% off, and 86% had the right sign. So rev-vdW-DF2 missed our pass mark (0.2 eV and 25%, with differences under 50% off and 85% right in sign). RPBE met it. Trends between faces are barely tested. No measured case had a halogen, a precursor or a large ligand, or was on Mo or a silicide.", "In all 26 whole reactions that were checked against tabulated enthalpies (of metal halides, carbonyls and RuO₄), all four methods put the way from the gaseous precursor to the film too far uphill, by a mean 1.6 to 1.9 eV a molecule (47% to 57% of the mean size). Their spread doesn't show this error, and how it's shared among the steps is unknown.", "A random 162 steps were searched again on PET-MAD alone, about three times as hard and from another seed. In rev-vdW-DF2 its top was over 0.1 eV lower (about 14% of a typical barrier) in 24, and that much higher in 11. Only 10 of the lower ones were converged saddles that lead to the products, and those were at most 0.5 eV lower.", "As a test of the program alone, VASP made r²SCAN+rVV10 single points on the same structures for 1099 steps of smaller fragments without spin. Its barriers differed from our DFT code's by a mean 0.004 eV (0.6% of their mean size), and by at most 0.03."], "outcome": "In DFT a rough band between a minimum of the reactants and one of the products showed no saddle above both, so the top is the highest minimum on it.", "top_above_the_reactants_eV": {"rev-vdW-DF2": 0.16, "r²SCAN+rVV10": 0.14, "optB88-vdW": 0.17, "RPBE": 0.13, "range": "0.04 eV, 27% of their mean size (0.03 eV without RPBE)"}, "reaction_energy_eV": {"rev-vdW-DF2": -0.74, "r²SCAN+rVV10": -0.82, "optB88-vdW": -0.73, "RPBE": -0.86, "range": "0.13 eV, 17% of their mean size (0.09 eV without RPBE)", "signs": "agree"}, "rates": {"about": "By transition-state theory, at kT/h over the highest in free energy of the top and the two sides, with no tunnelling, diffusion or count of equivalent paths. Where two fragments meet, a constant is per site, and is to be multiplied by both coverages. The adsorbate's atoms vibrate harmonically on a rigid slab, with imaginary modes and those under 50 cm⁻¹ raised to that, which understates the entropy of what is loosely bound.", "°C": [200, 300, 400], "forward": {"rev-vdW-DF2_zero_point_change_to_the_top_eV": -0.01, "rev-vdW-DF2_prefactor_over_the_top_at_300_°C_per_s": "3.7e+13", "log10_rate_constant_per_s": {"rev-vdW-DF2": [11.9, 12.3, 12.5], "r²SCAN+rVV10": [12.1, 12.4, 12.7], "optB88-vdW": [11.7, 12.1, 12.4], "RPBE": [12.2, 12.5, 12.7], "range": [0.5, 0.4, 0.3], "range_without_RPBE": [0.4, 0.3, 0.3]}}, "backward": {"rev-vdW-DF2_zero_point_change_to_the_top_eV": -0.01, "rev-vdW-DF2_prefactor_over_the_top_at_300_°C_per_s": "2.5e+13", "log10_rate_constant_per_s": {"rev-vdW-DF2": [3.8, 5.6, 6.8], "r²SCAN+rVV10": [3.1, 5.0, 6.3], "optB88-vdW": [3.8, 5.6, 6.8], "RPBE": [2.8, 4.7, 6.1], "range": [1.0, 0.9, 0.7], "range_without_RPBE": [0.7, 0.6, 0.5]}}}, "in_rev-vdW-DF2": {"apart": {"MoOF2*": "Mo to 6 Mo; F to 1 Mo (×2); O to 2 Mo", "MoOF*": "Mo to 6 Mo; F to 1 Mo; O to 2 Mo", "F*": "F to 2 Mo"}, "along_the_path": {"before": {"eV_against_the_top_on_the_structures_mesh": 0.0, "parting_Mo1–F3_Å": 2.36, "bonded": "Mo to 6 Mo; F to 1 Mo (×2); O to 2 Mo"}, "top": {"eV_against_the_top_on_the_structures_mesh": 0.0, "parting_Mo1–F3_Å": 2.36, "bonded": "Mo to 6 Mo; F to 1 Mo (×2); O to 2 Mo"}, "after": {"eV_against_the_top_on_the_structures_mesh": -0.56, "parting_Mo1–F3_Å": 3.89, "bonded": "Mo to 6 Mo; F to 2 Mo (×2); O to 3 Mo"}}, "at_the_top": {"bonds_to_the_slab_Å": {"Mo1–Mo(s)": [2.48, 2.67, 2.77, 3.02, 3.03, 3.04], "F2–Mo(s)": [2.1], "F3–Mo(s)": [2.02], "O4–Mo(s)": [2.08, 2.09]}, "own_bonds_Å": {"Mo1–F2": 2.08, "Mo1–F3": 2.36, "Mo1–O4": 1.97}, "bader_charge_e": -1.63, "bader_charges_e": {"Mo1": 0.86, "F2": -0.69, "F3": -0.7, "O4": -1.1}, "work_function_eV": {"clean": 4.45, "with_it": 4.72}, "d_band_centre_of_the_bonded_atoms_when_clean_eV": -0.2, "largest_move_of_a_slab_atom_Å": 0.15, "wavenumbers_cm-1": "69 95 108 133 177 199 294 321 377 403 437 496", "structure_Å": "Mo1 0.00 0.00 0.83; F2 -0.43 -1.69 1.96; F3 -2.15 0.27 1.78; O4 1.09 1.65 0.87; Mo(s) -0.88 0.19 -1.48; Mo(s) 1.13 -1.71 -1.40; Mo(s) 0.05 2.66 -0.63; Mo(s) 2.11 0.66 -0.67; Mo(s) -0.80 -2.55 0.09; Mo(s) -2.90 -0.54 0.09"}}, "notes": ["Another path has a saddle in rev-vdW-DF2, at +0.04 eV from this top."], "run_times": ["a search for a fragment's poses with the learned potential PET-MAD (70 atoms): 345 s on 16 vCPUs (AMD EPYC).", "a search for a step's saddles with the learned potential PET-MAD (70 atoms): 405 s on 16 vCPUs (AMD EPYC).", "rev-vdW-DF2 search for a saddle and its ends in our DFT code, with the learned potential PET-MAD choosing the steps (70 atoms): 1,513 s on 16 vCPUs (AMD EPYC).", "rev-vdW-DF2 relaxation of a slab in our DFT code (66 atoms): 29 s on 16 vCPUs (AMD EPYC).", "rev-vdW-DF2 single point on a slab in our DFT code, with a search for lower electronic states, 3 runs (66 to 70 atoms): 15 to 343 s each on 16 vCPUs (AMD EPYC).", "r²SCAN+rVV10 single point on a slab in our DFT code, with a search for lower electronic states, 2 runs (66 to 70 atoms): 109 to 197 s each on 16 vCPUs (AMD EPYC, Intel Xeon).", "optB88-vdW single point on a slab in our DFT code, with a search for lower electronic states, 2 runs (66 to 70 atoms): 31 to 67 s each on 16 vCPUs (AMD EPYC, Intel Xeon).", "RPBE single point on a slab in our DFT code, with a search for lower electronic states, 2 runs (66 to 70 atoms): 29 to 99 s each on 16 vCPUs (AMD EPYC, Intel Xeon).", "searches for saddles and their ends with a learned potential, and not DFT (70 atoms): 6 s on one shared H100.", "rev-vdW-DF2 force constants of an adsorbate by finite differences in our DFT code (70 atoms): 341 s on 16 vCPUs (AMD EPYC)."]}